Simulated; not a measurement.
{"material": "amorphous Si₈₇Mg₁₃ oxide", "nominal_atomic_percent": {"Mg": 4.53, "O": 65.16, "Si": 30.31}, "how_its_cells_were_made": "The learned potential PET-MAD-S 1.6 cooled 6 melts of about 100 atoms (starting temperature 4300 to 4500 K) at 94 to 99 K/ps, with its pressure corrected to DFT's, to 45% of their starting temperature, and then to 300 K in a few ps. VASP, in r²SCAN+rVV10 without spin, then relaxed each glass's atoms and volume at 0 K. Springs kept the hot anions from pairing. So fast a quench leaves more disorder than a real glass has, and the composition may really crystallise or unmix.", "cell": "Number 6 of 6. One cell's values scatter about the glass's.", "atoms_in_the_cell": {"Mg": 4, "O": 64, "Si": 30}, "structure": {"method": "A learned potential's quench, last relaxed in r²SCAN+rVV10 by our DFT code.", "cubic_cell_side_angstrom": 11.582, "positions_angstrom": {"Mg": [[5.35, 10.93, 10.01], [9.26, 0.42, 3.99], [7.51, 8.34, 10.29], [10.14, 0.15, 6.67]], "O": [[0.54, 2.08, 10.02], [6.1, 8.27, 11.55], [10.73, 4.14, 1.65], [3.18, 9.88, 3.38], [7.61, 5.83, 5.04], [10.66, 11.01, 4.93], [11.5, 5.13, 9.25], [11.39, 0.47, 8.01], [8.33, 7.46, 7.01], [5.77, 10.31, 4.06], [1.85, 0.09, 11.22], [9.65, 4.34, 4.1], [4.02, 9.94, 11.42], [4.4, 2.75, 1.79], [1.01, 11.25, 3.11], [2.6, 2.69, 11.48], [0.13, 6.78, 4.54], [8.62, 10.93, 7.4], [3.61, 11.16, 9.25], [6.88, 9.83, 9.29], [7.26, 2.41, 10.7], [10.43, 2.04, 3.15], [3.32, 0.44, 1.9], [2.72, 7.46, 4.5], [8.2, 10.88, 2.88], [6.52, 2.37, 6.66], [9.0, 7.49, 9.55], [1.74, 6.98, 8.66], [9.44, 3.86, 10.43], [7.11, 0.88, 4.51], [10.49, 2.95, 8.2], [4.1, 9.18, 5.72], [1.56, 6.57, 2.34], [3.87, 7.66, 10.16], [0.41, 1.85, 1.03], [4.98, 3.83, 11.16], [11.2, 9.03, 3.29], [2.02, 4.96, 4.41], [5.94, 0.54, 2.16], [0.19, 3.31, 5.18], [1.39, 9.63, 5.2], [3.15, 5.03, 1.06], [6.22, 10.2, 6.72], [4.23, 1.16, 6.87], [5.18, 2.56, 8.99], [9.21, 7.83, 4.57], [5.09, 1.17, 11.37], [3.75, 7.6, 1.18], [1.79, 9.25, 10.13], [9.6, 1.27, 9.93], [8.16, 5.08, 2.43], [9.12, 5.23, 8.15], [1.16, 5.11, 6.91], [4.83, 2.34, 4.65], [10.25, 6.65, 2.46], [1.68, 6.84, 11.3], [6.57, 8.13, 5.16], [9.52, 1.84, 5.47], [2.87, 0.7, 4.56], [9.28, 2.13, 0.81], [7.12, 3.4, 4.22], [2.61, 2.98, 6.0], [6.34, 0.44, 8.47], [10.89, 7.02, 7.58]], "Si": [[4.53, 8.35, 11.52], [7.19, 10.66, 7.93], [1.62, 6.44, 3.94], [5.52, 1.62, 7.72], [2.84, 9.04, 4.74], [9.79, 5.14, 2.45], [2.24, 7.69, 10.02], [10.65, 2.49, 1.58], [0.55, 6.08, 8.08], [3.58, 1.78, 5.52], [1.39, 1.63, 11.3], [8.87, 2.39, 10.83], [7.94, 7.37, 5.46], [10.95, 1.59, 9.0], [2.54, 6.53, 1.06], [10.12, 4.3, 9.01], [2.74, 10.55, 10.42], [10.38, 2.84, 4.62], [6.39, 2.22, 5.05], [7.94, 4.7, 4.01], [6.76, 11.34, 3.32], [9.34, 6.87, 8.15], [5.67, 9.46, 5.43], [10.58, 7.63, 3.75], [5.66, 2.52, 10.53], [3.72, 3.63, 0.59], [0.25, 10.25, 4.18], [2.62, 11.4, 3.21], [1.51, 4.11, 5.69], [4.68, 1.19, 1.44]]}}, "density": {"method": "The volume that VASP's r²SCAN+rVV10 gave after the learned potential's quench.", "known_error": "It was 4% from the measured density (root mean square) in 45 oxide glasses and dense films.", "g_per_cm3": 2.1}, "thermal_conductivity": {"method": "Calculated by the harmonic theory of Allen and Feldman, in r²SCAN+rVV10 without spin, by our plane-wave PAW DFT code. That relaxed the cell's atoms again at its volume, to 0.003 eV/Å, and found its force constants by perturbation theory, at 500 eV and Γ. They were interpolated to 4×4×4 wavevectors, with the long-ranged forces of the Born charges. A mode's diffusivity sums its couplings to the others by the heat flux, and we gave that sum's delta function a Gaussian's standard deviation of 1.5 meV, which is four spacings of the lower half of the modes. The modes have Bose–Einstein statistics, and the structure is frozen at every temperature. Anharmonicity, the long free paths of sound waves, any electrons' heat and a film's interfaces are left out.", "known_error": "It usually reads low, and it failed its check on films. For about 55 bulk oxide glasses at room temperature, it gave a median 0.8 of the measured value, and 0.65 to 1.1 for eight in ten. About a quarter of those were measured as diffusivities, which we multiplied by our own heat capacities. For 19 oxide and nitride films the median was 0.8 too, but that range was 0.5 to 1.6, and it predicted the changes between one laboratory's films no better than assuming none. In–Zn and In–Ga–Zn oxides read 0.45 to 0.75, and no oxide of Hf or Zr could be checked. Other temperatures are nearly unchecked, and the cold values can be much lower still, as Si₃N₄'s was at 100 K.", "at_300_k_w_per_m_k": 0.803, "along_x_y_and_z_at_300_k_w_per_m_k": [0.866, 0.83, 0.713], "by_temperature_w_per_m_k": {"100 K": 0.411, "150 K": 0.562, "200 K": 0.668, "250 K": 0.745, "300 K": 0.803, "400 K": 0.884, "500 K": 0.935, "600 K": 0.969}}, "dielectric_response": {"method": "Perturbation theory in r²SCAN+rVV10 by our DFT code, on a shifted 2×2×2 mesh, with the ions' part from the harmonic modes at Γ. One soft mode can dominate that part in a cell.", "known_error": "These weren't themselves checked against measurements. In 356 oxide cells both constants were a median 2% above those of a method in VASP, whose static constant erred by about 25% against measured oxides. That one was 1.6 to 1.8 times too high for five of nine films with much La or Zr, and only 0.4 to 0.6 of the four highest measured constants, those of Nb₂O₅, SrTa₂O₆, LaLuO₃ and a bismuth borate.", "electronic_dielectric_constant": 2.08, "static_dielectric_constant": 3.85, "mean_born_charges_e": {"Mg": 1.89, "O": -1.57, "Si": 3.09}}, "run_times": ["r²SCAN+rVV10 relaxation, perturbation theory with a field and Allen–Feldman sums in our DFT code (98 atoms): 520 s on 16 vCPUs (AMD EPYC)."]}